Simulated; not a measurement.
{"formula": "Hg3Se2Cl2", "space_group": "I2_13", "property": "band gap", "method": {"name": "HSE06, without phonons or spin–orbit coupling, but for the values that name the coupling", "program": "dft", "known_error": "In our tests on 150 semiconductors to which it gave 1 to 4 eV, HSE06 missed the measured gap by 0.3 eV on average, and was up to about 1 eV too narrow in ionic ones."}, "notes": ["The change that spin–orbit coupling makes to the gap is from HSE06 made self-consistent with it."], "structure": {"cell": {"a": 9.058}, "sites": [["Hg", "12b", 0.3084, 0, 0.25], ["Se", "8a", 0.2768, 0.2768, 0.2768], ["Cl", "8a", 0.0189, 0.0189, 0.0189]], "relaxed_in": "r²SCAN+rVV10", "starting_structure": "a measured one from the Crystallography Open Database"}, "values": {"band_gap_eV": 2.89, "gap_type": "indirect", "valence_top_at": "N", "conduction_bottom_at": "Γ", "least_direct_gap_eV": 2.96, "least_direct_gap_at": "Γ", "band_gap_with_spin_orbit_eV": 2.87, "least_direct_gap_with_spin_orbit_eV": 2.94}, "measured": ["Measured: band gap 3.2 eV (diffuse reflectance).", "Measured: band gap 3.2 eV."], "ground_state": {"method": "r²SCAN+rVV10", "program": "dft", "energy_above_hull_meV_per_atom": 0, "band_gap_eV": 2.22, "band_gap_with_spin_orbit_eV": 2.2, "magnetic_order": "none"}, "run_times": {"this_property": ["HSE06 single point with band energies, 2 runs (14 atoms, 3×3×3 k-mesh, bands at 2 k-points): 34 to 46 s each on 16 vCPUs (AMD EPYC).", "HSE06+SOC single point with band energies (14 atoms, 3×3×3 k-mesh, bands at 2 k-points): 8.1 min on 32 vCPUs (Intel Xeon).", "Together these used 4.7 vCPU-hours."]}}